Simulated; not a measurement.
{"step": "cyclo[CH2CH2CH2CH2CH2]* → cyclo[CH2CH2CH2CH2CH]* + H*", "face": "Mo(110)", "about": "Part of a network of reactions for the thermal atomic layer deposition of Mo on itself. The slab was cut from the crystal at rev-vdW-DF2's lattice (a = 3.149 Å), and is 6.7 Å thick, with its lowest 50% of atoms held. In rev-vdW-DF2's tests of this slab with Cl, CO and an adatom, a finer k-mesh than the energies' moved an energy of adsorption by up to 0.03 eV (1.5%), a wider cell (where the site was the same) by 0.02 eV (0.8%), and more held layers by 0.02 eV (0.9%), where the percentages are of those energies' mean size. ", "method": "Plane-wave PAW DFT in our DFT code. rev-vdW-DF2 made the structures and vibrations, from starts that learned potentials proposed, and r²SCAN+rVV10, optB88-vdW and RPBE are single points on those structures. optB88-vdW is close kin to rev-vdW-DF2, so their agreement shows little, and RPBE has no dispersion, so it binds large fragments too weakly. A star marks what is adsorbed. Each fragment is alone in its cell on a clean face, where a film that grows is crowded and rough. Energies are electronic, with no zero-point energy unless they say so. The slab is Mo64, with its lowest 32 atoms held, in a cell of 1.12 nm² by 25 Å, with a dipole correction. Its k-mesh is 2×2 shifted for structures and 3×3 for energies, which are extrapolated from a Gaussian smearing of 0.2 eV. Each energy had a search for lower electronic states. rev-vdW-DF2's also tested for a magnet, and the other methods have spin only where it found one. Wavenumbers are with the slab held still, so by the reduced mass the stretch of a bond to one of its atoms is too low, by up to about half where that atom is much the lighter. Reactants and products are each at their lowest found, and apart, from runs that aren't among those timed here. Free molecules and solids were relaxed in rev-vdW-DF2 too, in cells and meshes of their own, and each method has one cutoff for them and the slab. Atoms count as bonded within 1.22 times the sum of their covalent radii plus 0.1 Å, and hollows of different stacking aren't told apart.", "search": "The learned potential PET-MAD began 18 scans and 40 guesses with the bonds half made, and refined the lowest, which it also tried at 24 other places. Another learned potential climbed from 32 copies of the lowest tops. DFT tried 4 of the lowest paths, and a lower one may exist. Moves between sites and conformers are taken to be faster than the step. One calculator jumped between all these structures, which is the likely cause of any warning on its trajectory's energy.", "known_errors": ["Against 15 barriers of small molecules on Ru, Rh, Ir and NiAl, derived from measurements (three are those of functionals that match molecular beams, one of them RPBE), the mean absolute error was 0.41 eV (46% of the mean size) in rev-vdW-DF2, 0.50 (55%) in r²SCAN+rVV10, 0.35 (39%) in optB88-vdW and 0.16 (18%) in RPBE. On average rev-vdW-DF2 put the 7 from the gas 0.56 eV (77%) too low, the 5 splittings on the surface 0.29 eV (31%) too low and the 3 recombinations 0.28 eV (22%) too high. In rev-vdW-DF2, 29 differences between them of over 0.2 eV (0.87 on average) were 58% off, and 86% had the right sign. So rev-vdW-DF2 missed our pass mark (0.2 eV and 25%, with differences under 50% off and 85% right in sign). RPBE met it. Trends between faces are barely tested. No measured case had a halogen, a precursor or a large ligand, or was on Mo or a silicide.", "A random 162 steps were searched again on PET-MAD alone, about three times as hard and from another seed. In rev-vdW-DF2 its top was over 0.1 eV lower (about 14% of a typical barrier) in 24, and that much higher in 11. Only 10 of the lower ones were converged saddles that lead to the products, and those were at most 0.5 eV lower.", "As a test of the program alone, VASP made r²SCAN+rVV10 single points on the same structures for 1099 steps of smaller fragments without spin. Its barriers differed from our DFT code's by a mean 0.004 eV (0.6% of their mean size), and by at most 0.03."], "outcome": "The top is a saddle that was converged on DFT's forces, with a negative curvature along its mode. DFT relaxations from its two sides gave the structures before and after it. Those could stop at 0.05 eV/Å, so either may be a shelf and no true minimum.", "top_above_the_reactants_eV": {"rev-vdW-DF2": 0.61, "r²SCAN+rVV10": 0.56, "optB88-vdW": 0.75, "RPBE": 0.93, "range": "0.37 eV, 52% of their mean size (0.19 eV without RPBE)"}, "top_above_the_free_molecule_eV": {"rev-vdW-DF2": 0.04, "r²SCAN+rVV10": -0.1, "optB88-vdW": 0.12, "RPBE": 1.24, "range": "1.34 eV, 357% of their mean size (0.22 eV without RPBE)", "signs": "differ"}, "reaction_energy_eV": {"rev-vdW-DF2": -0.7, "r²SCAN+rVV10": -0.86, "optB88-vdW": -0.52, "RPBE": -0.23, "range": "0.63 eV, 109% of their mean size (0.34 eV without RPBE)", "signs": "agree"}, "rates": {"about": "By transition-state theory, at kT/h over the highest in free energy of the top and the two sides, with no tunnelling, diffusion or count of equivalent paths. Where two fragments meet, a constant is per site, and is to be multiplied by both coverages. The adsorbate's atoms vibrate harmonically on a rigid slab, with imaginary modes and those under 50 cm⁻¹ raised to that, which understates the entropy of what is loosely bound.", "°C": [200, 300, 400], "forward": {"rev-vdW-DF2_zero_point_change_to_the_top_eV": -0.17, "rev-vdW-DF2_prefactor_over_the_top_at_300_°C_per_s": "4.6e+11", "log10_rate_constant_per_s": {"rev-vdW-DF2": [7.0, 7.9, 8.5], "r²SCAN+rVV10": [7.5, 8.3, 8.8], "optB88-vdW": [5.5, 6.6, 7.4], "RPBE": [3.6, 5.0, 6.0], "range": [3.9, 3.3, 2.8], "range_without_RPBE": [2.0, 1.7, 1.4]}}, "backward": {"rev-vdW-DF2_zero_point_change_to_the_top_eV": -0.02, "rev-vdW-DF2_prefactor_over_the_top_at_300_°C_per_s": "1.8e+13", "log10_rate_constant_per_s": {"rev-vdW-DF2": [-0.6, 1.9, 3.6], "r²SCAN+rVV10": [-1.8, 0.9, 2.8], "optB88-vdW": [-0.2, 2.2, 3.9], "RPBE": [1.0, 3.2, 4.7], "range": [2.8, 2.3, 1.9], "range_without_RPBE": [1.6, 1.3, 1.1]}}, "from_the_gas": {"about": "Of an ideal gas that is trapped at every collision, and then either leaves or takes this step, on 15 sites a nm².", "collisions_per_site_and_s_at_10_Pa": [9600.0, 8800.0, 8100.0], "log10_chance_per_collision": {"rev-vdW-DF2": [-3.0, -3.2, -3.3], "r²SCAN+rVV10": [-1.5, -1.9, -2.2], "optB88-vdW": [-3.8, -3.8, -3.8], "RPBE": [-15.8, -13.7, -12.2], "range": [14.3, 11.8, 10.0], "range_without_RPBE": [2.3, 1.9, 1.6]}}}, "in_rev-vdW-DF2": {"apart": {"cyclo[CH2CH2CH2CH2CH2]*": "no bond to the slab", "cyclo[CH2CH2CH2CH2CH]*": "C to 3 Mo; H to 1 Mo (×3); C to 1 Mo (×2)", "H*": "H to 3 Mo"}, "along_the_path": {"before": {"eV_against_the_top_on_the_structures_mesh": -0.58, "parting_C7–H8_Å": 1.12, "bonded": "no bond to the slab"}, "top": {"eV_against_the_top_on_the_structures_mesh": 0.0, "parting_C7–H8_Å": 1.54, "bonded": "C to 1 Mo (×2); H to 3 Mo; H to 1 Mo"}, "after": {"eV_against_the_top_on_the_structures_mesh": -1.0, "parting_C7–H8_Å": 2.34, "bonded": "C to 2 Mo; H to 3 Mo; C to 1 Mo; H to 1 Mo"}}, "at_the_top": {"bonds_to_the_slab_Å": {"C7–Mo(s)": [2.42], "H8–Mo(s)": [1.87, 2.13, 2.14], "C10–Mo(s)": [2.51], "H12–Mo(s)": [1.93]}, "own_bonds_Å": {"C1–C4": 1.53, "C4–C7": 1.53, "C7–C10": 1.5, "C10–H12": 1.22, "C1–C13": 1.53, "C10–C13": 1.54}, "bader_charge_e": -0.39, "bader_charges_e": {"C1": 0.04, "C4": 0.04, "C7": -0.16, "C10": -0.07, "C13": 0.04}, "work_function_eV": {"clean": 4.84, "with_it": 3.96}, "d_band_centre_of_the_bonded_atoms_when_clean_eV": -0.21, "largest_move_of_a_slab_atom_Å": 0.25, "wavenumbers_cm-1": "811i 45 58 91 143 213 237 307 379 546 627 719 768 823 848 881 893 904 994 1009 1035 1056 1115 1144 1166 1191 1210 1241 1267 1282 1301 1403 1419 1424 1433 1518 1679 2822 2895 2930 2933 2973 2988 2999 3003", "structure_Å": "C1 0.00 0.00 3.47; H2 0.30 0.56 2.56; H3 0.48 0.50 4.32; C4 0.39 -1.47 3.33; H5 1.38 -1.63 2.87; H6 0.42 -1.96 4.32; C7 -0.76 -2.10 2.52; H8 0.04 -2.35 1.22; H9 -0.95 -3.16 2.73; C10 -1.95 -1.20 2.66; H11 -2.87 -1.72 2.96; H12 -2.34 -0.64 1.65; C13 -1.53 -0.03 3.57; H14 -1.84 -0.27 4.60; H15 -2.01 0.92 3.29; Mo(s) -1.29 -1.46 0.25; Mo(s) 1.50 -1.44 -0.04; Mo(s) -0.35 -4.06 -0.01"}}, "notes": ["In RPBE the reactant lies above the free molecule at this structure, so that method's rates here mean little.", "No barrier was sought between the gas and its adsorbed state."], "run_times": ["a search for a fragment's poses with the learned potential PET-MAD (79 atoms): 219 s on 16 vCPUs (AMD EPYC).", "a search for a step's saddles with the learned potential PET-MAD (79 atoms): 714 s on 16 vCPUs (AMD EPYC).", "rev-vdW-DF2 search for a saddle and its ends in our DFT code, with the learned potential PET-MAD choosing the steps, 2 runs (79 atoms): 769 to 1,016 s each on 16 vCPUs (AMD EPYC).", "rev-vdW-DF2 relaxation of a slab in our DFT code (64 atoms): 29 s on 16 vCPUs (AMD EPYC).", "rev-vdW-DF2 single point on a slab in our DFT code, with a search for lower electronic states, 3 runs (64 to 79 atoms): 20 to 337 s each on 16 vCPUs (AMD EPYC).", "r²SCAN+rVV10 single point on a slab in our DFT code, with a search for lower electronic states, 2 runs (64 to 79 atoms): 166 to 203 s each on 16 vCPUs (AMD EPYC).", "optB88-vdW single point on a slab in our DFT code, with a search for lower electronic states, 2 runs (64 to 79 atoms): 41 to 62 s each on 16 vCPUs (AMD EPYC).", "RPBE single point on a slab in our DFT code, with a search for lower electronic states, 2 runs (64 to 79 atoms): 45 to 53 s each on 16 vCPUs (AMD EPYC).", "searches for saddles and their ends with a learned potential, and not DFT (79 atoms): 22 s on one shared H100.", "rev-vdW-DF2 force constants of an adsorbate by finite differences in our DFT code, 3 runs (79 atoms): 463 to 529 s each on 16 vCPUs (AMD EPYC)."]}